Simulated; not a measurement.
{"fragment": "HCl", "formula": "HCl", "face": "Al₃Ti(110)", "about": "Part of a network of reactions for the thermal atomic layer deposition of Al3Ti on itself. The slab was cut from the crystal at rev-vdW-DF2's lattice (a = 3.833, c = 8.610 Å), and is 8.1 Å thick, with its lowest 57% of atoms held and Al outermost. In rev-vdW-DF2 it had the lowest surface energy of 23 endings of 9 low-index faces that aren't polar, each in its smallest cell, at chemical potentials midway between those of the film's equilibria with its two neighbouring solids. In rev-vdW-DF2's tests of this slab with Cl, CO and an adatom, a finer k-mesh than the energies' moved an energy of adsorption by up to 0.03 eV (1.9%), a wider cell (where the site was the same) by 0.007 eV (0.5%), and more held layers by 0.07 eV (4.5%), where the percentages are of those energies' mean size.", "method": "Plane-wave PAW DFT. rev-vdW-DF2 made the structures and vibrations, from starts that learned potentials proposed, and r²SCAN+rVV10, optB88-vdW and RPBE are single points on those structures. optB88-vdW is close kin to rev-vdW-DF2, so their agreement shows little, and RPBE has no dispersion, so it binds large fragments too weakly. A star marks what is adsorbed. Each fragment is alone in its cell on a clean face, where a film that grows is crowded and rough. Energies are electronic, with no zero-point energy unless they say so. The slab is Al66Ti18, with its lowest 48 atoms held, in a cell of 1.40 nm² by 25 Å, with a dipole correction. Its k-mesh is 2×2 shifted for structures and 3×3 shifted for energies, which are extrapolated from a Gaussian smearing of 0.2 eV. Each energy had a search for lower electronic states. rev-vdW-DF2's also tested for a magnet, and the other methods have spin only where it found one. Free molecules and solids were relaxed in rev-vdW-DF2 too, in cells and meshes of their own, and each method has one cutoff for them and the slab. Atoms count as bonded within 1.22 times the sum of their covalent radii plus 0.1 Å, and hollows of different stacking aren't told apart. Wavenumbers are with the slab held still, so by the reduced mass the stretch of a bond to one of its atoms is too low, by up to about half where that atom is much the lighter.", "search": "The learned potential PET-MAD relaxed 32 starts, which were made by docking it at random sites. It then tried 16 changes to the lowest. Another learned potential relaxed 48 more starts. DFT relaxed 5 of the proposed structures.", "known_errors": ["Against 9 binding energies of H, O and small molecules on Ru, Rh and Ir, derived from measurements, the mean absolute error was 0.33 eV (29% of the mean size) in rev-vdW-DF2, 0.49 (43%) in r²SCAN+rVV10, 0.33 (29%) in optB88-vdW and 0.29 (25%) in RPBE. In rev-vdW-DF2, all of them were too strong. RPBE's error is mostly that of NH₃ and two alkanes, which it binds too weakly or not at all. In rev-vdW-DF2, 7 differences between them of over 0.2 eV (0.61 on average) were 25% off, and 100% had the right sign. So rev-vdW-DF2 missed our pass mark (0.2 eV and 25%, with differences under 50% off and 85% right in sign). Trends between faces are barely tested. No measured case had a halogen, a precursor or a large ligand, or was on Mo or a compound.", "A random 75 early fragments were searched again, about three times as hard and from another seed. In rev-vdW-DF2 that found a state over 0.1 eV lower (3% of a mean formation energy) in 6 of them, by at most 0.8 eV. The larger ones among them had had about 50 to 65 starts on PET-MAD, where later ones have 112."], "first_starts_that_became_something_else_on_PET-MAD": {"Cl* + H*": 2}, "adsorption_energy_eV": {"reaction": "HCl(g) → HCl*", "rev-vdW-DF2": -0.25, "r²SCAN+rVV10": -0.24, "optB88-vdW": -0.27, "RPBE": -0.03, "range": "0.24 eV, 122% of their mean size (0.03 eV without RPBE)", "signs": "too near zero to tell"}, "desorption": {"about": "Whole, by detailed balance with an ideal gas, assuming that every collision sticks with no barrier, on 15 sites a nm². It may react sooner. The adsorbate's atoms vibrate harmonically on a rigid slab, with imaginary modes and those under 50 cm⁻¹ raised to that, which understates the entropy of what is loosely bound.", "°C": [200, 300, 400], "rev-vdW-DF2_zero_point_change_on_adsorbing_eV": 0.01, "free_energy_of_adsorption_at_10_Pa_eV": {"rev-vdW-DF2": [0.67, 0.86, 1.04], "r²SCAN+rVV10": [0.68, 0.87, 1.05], "optB88-vdW": [0.65, 0.84, 1.02]}, "log10_rate_constant_per_s": {"rev-vdW-DF2": [11.3, 11.6, 11.8], "r²SCAN+rVV10": [11.4, 11.7, 11.9], "optB88-vdW": [11.0, 11.4, 11.7], "range": [0.4, 0.3, 0.2]}, "unbound_at_this_structure_or_too_weakly_bound_for_a_rate_in": ["RPBE"]}, "in_rev-vdW-DF2": {"bonded": "no bond to the slab", "bonds_to_the_slab_Å": "none, and the nearest contact is 2.92 Å", "own_bonds_Å": {"Cl1–H2": 1.32}, "bader_charge_e": -0.11, "bader_charges_e": {"Cl1": -0.35, "H2": 0.24}, "work_function_eV": {"clean": 4.3, "with_it": 4.57}, "largest_move_of_a_slab_atom_Å": 0.01, "wavenumbers_cm-1": "6 26 54 154 248 2482", "structure_Å": "Cl1 0.00 0.00 3.17; H2 0.13 -0.28 1.89"}, "run_times": ["a search for a fragment's poses with the learned potential PET-MAD (86 atoms): 90 s on 16 vCPUs (AMD EPYC).", "relaxations with a learned potential, and not DFT (86 atoms): 6 s on one shared H100.", "rev-vdW-DF2 relaxation of a slab, 6 runs (84 to 86 atoms): 22 to 551 s each on 16 vCPUs (AMD EPYC, Intel Xeon).", "rev-vdW-DF2 single point on a slab, with a search for lower electronic states, 3 runs (84 to 86 atoms): 16 to 228 s each on 16 vCPUs (AMD EPYC).", "r²SCAN+rVV10 single point on a slab, with a search for lower electronic states, 2 runs (84 to 86 atoms): 87 to 173 s each on 16 vCPUs (AMD EPYC, Intel Xeon).", "optB88-vdW single point on a slab, with a search for lower electronic states, 2 runs (84 to 86 atoms): 23 to 65 s each on 16 vCPUs (AMD EPYC, Intel Xeon).", "RPBE single point on a slab, with a search for lower electronic states, 2 runs (84 to 86 atoms): 21 to 29 s each on 16 vCPUs (AMD EPYC).", "rev-vdW-DF2 force constants of an adsorbate by finite differences in the DFT code (86 atoms): 116 s on 16 vCPUs (AMD EPYC)."]}